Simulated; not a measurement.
{"material": "V₂C on H-terminated diamond(001)", "family": "contacts to diamond", "design": {"semiconductor": "diamond", "face": "(001)", "contact": "V2C", "termination": "H"}, "name": "V₂C on H-terminated diamond(001)", "semiconductor": "diamond", "semiconductor_face": "(001)", "contact": "V2C", "contact_structure": "relaxed from COD 1533881", "contact_space_group": "Pbcn", "spin": "none, so any magnetic order is left out", "terminating_element": "H", "segregated_element": null, "method": "Periodic cells of alternating semiconductor and contact, each with two interfaces and its own orientation of the contact, which takes the strain. The learned potential PET-MAD chose each cell's endings and arrangement. Our DFT code then relaxed all but the semiconductor's middle in r²SCAN (PAW, 480 eV). A barrier joins r²SCAN's Fermi level to the bulk's HSE06 band edges through the electrostatic potential in that middle, with spin–orbit coupling in the valence edge. It and the interface energy are means of the cell's two interfaces. The interface energy is against the bulk semiconductor and the strained contact, whose strain energy is the learned potential's, at the chemical potentials given, which are in the middle of any range that is left free, and against the pure element for any added atoms. That with no reservoir has each cell at the potentials that favour it least, of those that the two crystals allow. A relaxation has settled once its forces are under 0.12 eV/Å and the next step promises under 0.03 eV, or once they are under 0.35 eV/Å and two steps have gained under 0.03 eV.", "check_against_measurements": {"summary": "This method failed its comparison with measurements on such contacts. Against published hole barriers of 38 contacts on bare or terminated diamond, it was 0.62 eV off (root mean square), and 0.31 eV too high on average. The difference between two contacts or terminations was 0.66 eV off, which ties with the 0.67 eV of predicting none. Compounds and interface energies are unchecked. That comparison came before terminated faces were made to keep their order, and a rerun of most of those cases was no better. The calculated gap is 5.30 eV, against a measured 5.47 (as quoted by Baumann and Nemanich, Journal of Applied Physics 83, 2072, 1998). So these values are this method's, and aren't known to be a real contact's.", "properties": {}}, "notes": ["with one cell, the barrier is that of the arrangement found, and another search could give a different one", "every interface is clean and at 0 K; the search lets the outer 3 to 4 Å of each crystal mix, which for a reactive metal can take up most or all of the contact, as that may be only 11 Å thick", "the search is short and can miss the lowest arrangement, and the barriers have no image lowering or band bending", "the k-mesh is shifted to leave out the zone's centre, so states at a band's very edge aren't sampled; a negative barrier means that the Fermi level lies in the band, and its size is rough", "VASP supplied the band edges' small steps from the k-mesh to the true extrema, and the spin–orbit shift", "each face has one terminating atom for each of its outer atoms, and the search favoured arrangements that keep that layer on it under the contact"], "caution": "Some of these results are doubtful; see the notes after them.", "electron_barrier_eV": 4.89, "hole_barrier_eV": 0.4, "hse06_band_gap_eV": 5.3, "interface_energy_J_per_m2": 2.66, "interface_energy_with_no_reservoir_J_per_m2": 2.66, "values_are": "means over the cells", "cells_without_a_result": 0, "barrier_standard_error_eV": 0.14, "barrier_standard_error_is": "from the 0.14 eV by which such a contact's cells usually scatter", "chemical_potentials_against_the_elements_eV": {"C": 0.0, "V": -0.9}, "cells": [{"contact_face": "(110)", "contact_strains_percent": [3.5, 0.7], "area_angstrom2": 38.0, "formula": "C148H12V28", "electron_barrier_eV": 4.89, "hole_barrier_eV": 0.4, "interface_energy_J_per_m2": 2.66, "k_mesh": [6, 4, 1], "largest_force_eV_per_angstrom": 0.223, "relaxation_settled": true, "thickest_mixed_layer_angstrom": 0.0, "contact_atoms": 44, "contact_atoms_over_3.6_angstrom_from_the_semiconductors": 44, "structure_from_the_learned_potential": {"lattice_angstrom": [[5.035, 0.0, 0.0], [0.0, 7.553, 0.0], [2.544, -1.268, 36.315]], "species": ["V", "V", "V", "V", "V", "V", "C", "C", "V", "V", "C", "C", "H", "H", "H", "H", "H", "H", "C", "C", "C", "C", "C", "C", "C", "C", "C", "C", "C", "C", "C", "C", "C", "C", "C", "C", "C", "C", "C", "C", "C", "C", "C", "C", "C", "C", "C", "C", "C", "C", "C", "C", "C", "C", "C", "C", "C", "C", "C", "C", "C", "C", "C", "C", "C", "C", "C", "C", "C", "C", "C", "C", "C", "C", "C", "C", "C", "C", "C", "C", "C", "C", "C", "C", "C", "C", "C", "C", "C", "C", "C", "C", "C", "C", "C", "C", "C", "C", "C", "C", "C", "C", "C", "C", "C", "C", "C", "C", "C", "C", "C", "C", "C", "C", "C", "C", "C", "C", "C", "C", "C", "C", "C", "C", "C", "C", "C", "C", "C", "C", "C", "C", "C", "C", "C", "C", "C", "C", "C", "C", "C", "C", "C", "C", "C", "C", "C", "C", "C", "C", "H", "H", "H", "H", "H", "H", "C", "C", "V", "V", "C", "C", "V", "V", "V", "V", "V", "V", "V", "V", "C", "C", "C", "C", "V", "V", "V", "V", "V", "V", "V", "V", "C", "C", "C", "C", "V", "V"], "cartesian_positions_angstrom": [[0.897, 1.083, -14.663], [4.126, 4.86, -14.665], [3.383, 7.475, -13.669], [1.638, 3.693, -13.669], [0.766, 6.324, -12.989], [4.251, 2.543, -12.987], [-0.02, 4.441, -12.829], [0.008, 0.667, -12.827], [3.241, 5.014, -12.216], [1.775, 1.237, -12.187], [2.38, 6.852, -12.065], [2.637, 3.067, -12.065], [1.249, 1.26, -9.835], [3.814, 1.258, -9.832], [1.222, 3.77, -9.852], [3.793, 6.312, -9.834], [3.794, 3.762, -9.836], [1.24, 6.284, -9.832], [4.237, 1.256, -8.824], [0.808, 3.777, -8.84], [0.814, 1.257, -8.816], [0.807, 6.293, -8.831], [4.23, 3.777, -8.831], [4.227, 6.298, -8.826], [1.167, 2.524, -8.018], [3.878, 2.518, -8.017], [1.168, -0.007, -8.011], [3.875, 0.001, -8.011], [1.161, 5.034, -8.022], [3.871, 5.034, -8.018], [2.522, -0.0, -7.201], [2.52, 2.52, -7.202], [2.513, 5.035, -7.204], [5.04, 2.516, -7.023], [0.004, -0.002, -7.023], [5.037, 5.032, -7.026], [2.523, 1.261, -6.273], [2.518, 6.294, -6.273], [2.517, 3.777, -6.272], [5.039, 3.776, -6.175], [5.036, 6.291, -6.174], [0.006, 1.257, -6.174], [3.767, 3.779, -5.337], [1.272, 3.78, -5.336], [1.271, 6.294, -5.339], [3.764, 6.292, -5.337], [3.772, 1.259, -5.339], [1.275, 1.262, -5.339], [3.763, 5.036, -4.451], [3.762, 2.518, -4.453], [1.272, 5.036, -4.45], [1.273, 2.52, -4.452], [1.275, 0.002, -4.454], [3.763, 0.001, -4.453], [2.518, 0.0, -3.561], [2.518, 2.518, -3.561], [2.518, 5.036, -3.561], [0.0, 0.0, -3.561], [0.0, 2.518, -3.561], [0.0, 5.036, -3.561], [2.518, 1.259, -2.67], [2.518, 3.777, -2.67], [2.518, 6.294, -2.67], [0.0, 1.259, -2.67], [0.0, 3.777, -2.67], [5.036, 6.294, -2.67], [3.777, 6.294, -1.78], [3.777, 1.259, -1.78], [3.777, 3.777, -1.78], [1.259, 6.294, -1.78], [1.259, 1.259, -1.78], [1.259, 3.777, -1.78], [3.777, 7.553, -0.89], [3.777, 2.518, -0.89], [3.777, 5.036, -0.89], [1.259, 7.553, -0.89], [1.259, 2.518, -0.89], [1.259, 5.036, -0.89], [0.0, 5.036, 0.0], [0.0, 0.0, 0.0], [0.0, 2.518, 0.0], [2.518, 5.036, 0.0], [2.518, 0.0, 0.0], [2.518, 2.518, 0.0], [0.0, 6.294, 0.89], [0.0, 1.259, 0.89], [0.0, 3.777, 0.89], [2.518, 6.294, 0.89], [2.518, 1.259, 0.89], [2.518, 3.777, 0.89], [1.259, 3.777, 1.78], [1.259, 6.294, 1.78], [1.259, 1.259, 1.78], [3.777, 3.777, 1.78], [3.777, 6.294, 1.78], [3.777, 1.259, 1.78], [1.259, 5.036, 2.67], [1.259, 7.553, 2.67], [1.259, 2.518, 2.67], [3.777, 5.036, 2.67], [3.777, 7.553, 2.67], [3.777, 2.518, 2.67], [2.518, 2.518, 3.561], [2.518, 5.036, 3.561], [2.518, 0.0, 3.561], [5.036, 2.518, 3.561], [5.036, 5.036, 3.561], [5.036, 0.0, 3.561], [2.511, 6.295, 4.443], [2.513, 1.258, 4.446], [2.514, 3.776, 4.445], [5.032, 1.259, 4.451], [5.031, 3.778, 4.452], [-0.007, 6.295, 4.454], [1.265, 1.258, 5.34], [1.267, 6.297, 5.34], [1.266, 3.779, 5.338], [3.756, 6.297, 5.341], [3.761, 3.777, 5.339], [3.761, 1.259, 5.34], [1.266, 7.554, 6.231], [1.271, 5.039, 6.231], [3.758, 7.554, 6.231], [1.266, 2.518, 6.232], [3.758, 5.037, 6.23], [3.758, 2.518, 6.232], [5.031, 5.037, 7.07], [5.029, 0.001, 7.069], [5.028, 2.52, 7.07], [2.512, 7.555, 7.174], [2.513, 2.518, 7.173], [2.515, 5.036, 7.175], [5.029, 3.778, 7.914], [5.03, 1.262, 7.915], [5.031, 6.296, 7.921], [2.511, 1.264, 8.1], [2.514, 6.293, 8.1], [2.513, 3.777, 8.099], [3.864, 6.294, 8.908], [3.865, 1.261, 8.908], [1.16, 6.294, 8.909], [1.161, 1.263, 8.905], [3.866, 3.777, 8.907], [1.156, 3.778, 8.905], [4.226, 5.035, 9.708], [4.222, 7.554, 9.715], [0.798, 7.559, 9.707], [0.798, 5.034, 9.716], [4.218, 2.52, 9.716], [0.8, 2.519, 9.715], [3.795, 5.053, 10.716], [1.242, 2.518, 10.712], [3.771, 2.505, 10.717], [3.792, 7.555, 10.72], [1.225, 7.556, 10.729], [1.214, 5.036, 10.726], [2.402, 2.174, 12.957], [2.668, 5.959, 12.964], [1.802, 0.233, 13.084], [3.264, 4.012, 13.112], [0.034, 0.802, 13.72], [0.006, 4.58, 13.724], [0.79, 2.703, 13.881], [4.283, 6.482, 13.881], [3.408, 1.548, 14.561], [1.666, 5.33, 14.566], [0.926, 0.39, 15.559], [4.151, 4.166, 15.561], [1.65, 3.036, 16.342], [3.43, 6.812, 16.346], [2.564, 1.154, 16.399], [2.514, 4.932, 16.402], [0.018, 3.728, 17.297], [0.026, -0.049, 17.298], [4.192, 1.826, 17.323], [0.887, 5.604, 17.329], [3.409, 4.509, 18.159], [1.671, 0.734, 18.158], [4.185, 7.028, 19.052], [0.892, 3.252, 19.05], [1.672, 5.936, 19.881], [3.403, 2.159, 19.878], [2.534, 4.032, 19.913], [2.543, 0.255, 19.914], [0.044, 6.607, 20.81], [-0.005, 2.828, 20.807], [4.167, 4.724, 20.864], [0.91, 0.95, 20.862]]}, "structure_relaxed_in_r2scan": {"lattice_angstrom": [[5.035, 0.0, 0.0], [0.0, 7.553, 0.0], [2.55, -1.268, 36.438]], "species": ["V", "V", "V", "V", "V", "V", "C", "C", "V", "V", "C", "C", "H", "H", "H", "H", "H", "H", "C", "C", "C", "C", "C", "C", "C", "C", "C", "C", "C", "C", "C", "C", "C", "C", "C", "C", "C", "C", "C", "C", "C", "C", "C", "C", "C", "C", "C", "C", "C", "C", "C", "C", "C", "C", "C", "C", "C", "C", "C", "C", "C", "C", "C", "C", "C", "C", "C", "C", "C", "C", "C", "C", "C", "C", "C", "C", "C", "C", "C", "C", "C", "C", "C", "C", "C", "C", "C", "C", "C", "C", "C", "C", "C", "C", "C", "C", "C", "C", "C", "C", "C", "C", "C", "C", "C", "C", "C", "C", "C", "C", "C", "C", "C", "C", "C", "C", "C", "C", "C", "C", "C", "C", "C", "C", "C", "C", "C", "C", "C", "C", "C", "C", "C", "C", "C", "C", "C", "C", "C", "C", "C", "C", "C", "C", "C", "C", "C", "C", "C", "C", "H", "H", "H", "H", "H", "H", "C", "C", "V", "V", "C", "C", "V", "V", "V", "V", "V", "V", "V", "V", "C", "C", "C", "C", "V", "V", "V", "V", "V", "V", "V", "V", "C", "C", "C", "C", "V", "V"], "cartesian_positions_angstrom": [[0.902, 1.094, -14.754], [4.081, 4.87, -14.754], [3.364, 7.466, -13.733], [1.619, 3.686, -13.733], [0.731, 6.347, -13.102], [4.25, 2.57, -13.1], [-0.025, 4.452, -12.928], [-0.026, 0.677, -12.928], [3.201, 5.033, -12.365], [1.779, 1.256, -12.354], [2.34, 6.821, -12.194], [2.642, 3.041, -12.192], [1.241, 1.26, -9.848], [3.806, 1.257, -9.848], [1.231, 3.774, -9.841], [3.796, 6.305, -9.838], [3.797, 3.769, -9.837], [1.239, 6.299, -9.837], [4.223, 1.26, -8.837], [0.81, 3.78, -8.831], [0.81, 1.259, -8.832], [0.811, 6.292, -8.832], [4.226, 3.78, -8.829], [4.227, 6.292, -8.828], [1.169, 2.519, -8.025], [3.867, 2.52, -8.023], [1.17, -0.001, -8.026], [3.867, -0.0, -8.025], [1.169, 5.037, -8.019], [3.868, 5.035, -8.019], [2.518, -0.0, -7.216], [2.518, 2.516, -7.217], [2.518, 5.035, -7.214], [5.036, 2.519, -7.031], [0.001, 0.001, -7.031], [5.037, 5.036, -7.027], [2.518, 1.258, -6.287], [2.518, 6.293, -6.286], [2.518, 3.775, -6.288], [5.036, 3.777, -6.179], [5.036, 6.296, -6.179], [-0.001, 1.26, -6.179], [3.764, 3.774, -5.342], [1.273, 3.773, -5.342], [1.272, 6.296, -5.341], [3.764, 6.295, -5.341], [3.763, 1.257, -5.338], [1.272, 1.257, -5.339], [3.762, 5.034, -4.453], [3.763, 2.517, -4.45], [1.273, 5.034, -4.454], [1.272, 2.517, -4.45], [1.273, -0.001, -4.449], [3.763, -0.002, -4.449], [2.518, 0.0, -3.561], [2.518, 2.518, -3.561], [2.518, 5.036, -3.561], [0.0, 0.0, -3.561], [0.0, 2.518, -3.561], [0.0, 5.036, -3.561], [2.518, 1.259, -2.67], [2.518, 3.777, -2.67], [2.518, 6.294, -2.67], [0.0, 1.259, -2.67], [0.0, 3.777, -2.67], [5.036, 6.294, -2.67], [3.777, 6.294, -1.78], [3.777, 1.259, -1.78], [3.777, 3.777, -1.78], [1.259, 6.294, -1.78], [1.259, 1.259, -1.78], [1.259, 3.777, -1.78], [3.777, 7.553, -0.89], [3.777, 2.518, -0.89], [3.777, 5.036, -0.89], [1.259, 7.553, -0.89], [1.259, 2.518, -0.89], [1.259, 5.036, -0.89], [0.0, 5.036, 0.0], [0.0, 0.0, 0.0], [0.0, 2.518, 0.0], [2.518, 5.036, 0.0], [2.518, 0.0, 0.0], [2.518, 2.518, 0.0], [0.0, 6.294, 0.89], [0.0, 1.259, 0.89], [0.0, 3.777, 0.89], [2.518, 6.294, 0.89], [2.518, 1.259, 0.89], [2.518, 3.777, 0.89], [1.259, 3.777, 1.78], [1.259, 6.294, 1.78], [1.259, 1.259, 1.78], [3.777, 3.777, 1.78], [3.777, 6.294, 1.78], [3.777, 1.259, 1.78], [1.259, 5.036, 2.67], [1.259, 7.553, 2.67], [1.259, 2.518, 2.67], [3.777, 5.036, 2.67], [3.777, 7.553, 2.67], [3.777, 2.518, 2.67], [2.518, 2.518, 3.561], [2.518, 5.036, 3.561], [2.518, 0.0, 3.561], [5.036, 2.518, 3.561], [5.036, 5.036, 3.561], [5.036, 0.0, 3.561], [2.518, 6.294, 4.444], [2.52, 1.259, 4.446], [2.518, 3.777, 4.446], [5.035, 1.258, 4.458], [5.034, 3.777, 4.458], [0.0, 6.295, 4.458], [1.276, 1.257, 5.34], [1.276, 6.293, 5.34], [1.275, 3.775, 5.341], [3.76, 6.293, 5.34], [3.76, 3.775, 5.343], [3.762, 1.257, 5.343], [1.278, 7.551, 6.229], [1.275, 5.035, 6.23], [3.765, 7.551, 6.231], [1.276, 2.516, 6.228], [3.763, 5.035, 6.23], [3.767, 2.516, 6.232], [5.037, 5.033, 7.067], [5.04, -0.004, 7.067], [5.041, 2.516, 7.068], [2.52, 7.552, 7.179], [2.52, 2.517, 7.176], [2.52, 5.034, 7.176], [5.038, 3.775, 7.917], [5.04, 1.255, 7.916], [5.036, 6.292, 7.919], [2.526, 1.258, 8.104], [2.52, 6.292, 8.105], [2.519, 3.775, 8.104], [3.868, 6.293, 8.911], [3.874, 1.256, 8.91], [1.171, 6.294, 8.912], [1.175, 1.259, 8.909], [3.87, 3.776, 8.91], [1.17, 3.771, 8.91], [4.224, 5.033, 9.722], [4.226, 7.551, 9.725], [0.811, 7.554, 9.717], [0.81, 5.032, 9.717], [4.228, 2.517, 9.718], [0.813, 2.514, 9.721], [3.794, 5.043, 10.731], [1.238, 2.511, 10.726], [3.803, 2.512, 10.729], [3.81, 7.55, 10.736], [1.244, 7.55, 10.733], [1.229, 5.038, 10.726], [2.372, 2.202, 13.048], [2.674, 5.981, 13.045], [1.811, 0.212, 13.209], [3.233, 3.991, 13.216], [0.005, 0.792, 13.779], [0.007, 4.57, 13.78], [0.763, 2.675, 13.954], [4.283, 6.452, 13.953], [3.397, 1.556, 14.585], [1.651, 5.336, 14.585], [0.934, 0.375, 15.605], [4.113, 4.152, 15.605], [1.638, 3.04, 16.397], [3.409, 6.816, 16.398], [2.553, 1.157, 16.456], [2.494, 4.934, 16.456], [0.002, 3.737, 17.332], [0.011, -0.04, 17.332], [4.19, 1.831, 17.383], [0.858, 5.608, 17.384], [3.403, 4.53, 18.202], [1.645, 0.753, 18.201], [4.163, 7.002, 19.087], [0.886, 3.225, 19.087], [1.672, 5.924, 19.905], [3.376, 2.147, 19.904], [2.519, 4.018, 19.957], [2.529, 0.241, 19.957], [0.036, 6.598, 20.833], [-0.024, 2.821, 20.832], [4.156, 4.715, 20.892], [0.892, 0.939, 20.891]]}}], "notes_on_the_results": {"notes": ["at hole barriers under 0.59 eV the Fermi level is inside r²SCAN's own valence band, whose holes may hold the barrier up"]}, "run_times": ["structure search with the learned potential PET-MAD (188 atoms): 1,275 s on 16 vCPUs (AMD EPYC).", "r²SCAN relaxation in our DFT code (188 atoms): 941 s on 16 vCPUs (Intel Xeon).", "r²SCAN single point in our DFT code (188 atoms): 403 s on 16 vCPUs (AMD EPYC)."]}